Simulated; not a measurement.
{"formula": "V12PtAl3", "space_group": "Pmmm", "property": "magnetic ground state among collinear orders", "method": {"name": "r²SCAN", "program": "dft", "known_error": "On metals of V to Ni other than oxides and halides in our tests, it told rightly whether a magnet has a net moment or is an antiferromagnet in 82 of 96, made strong magnets' net moments 14% too large on average, and gave moments to 13 of 22 that have no magnetic order. Its competing phases and elements may have used any of our builds. Put on one zero, their energies agreed within 0.13 meV per atom in nine of ten, but about one magnetic run in fifty ended in another state."}, "notes": ["The moments are spins alone, and a site's is that within a sphere whose radius is about 0.4 of its atom's shortest bond.", "A label such as V1 counts that element's sites, in the structure's order.", "The values with spin–orbit coupling rest on a further run, with no atom moved and the spins started along c. All the others leave it out.", "Plain r²SCAN's moments in the antiferromagnetic metals that we tested were about right where the measured ones are large, but 1 to 2 μB too high where those are about 2 μB or less. Plain r²SCAN also gives moments, small or large, to many metals that have no magnetic order."], "caution": "Some of these results are doubtful; see the notes after them.", "values": {"magnetic_order": "antiferromagnetic", "kind_of_order_is_decided_in_this_method": true, "net_moment_μB_per_formula_unit": 0.0, "site_moments_μB": {"V1": [0.75, -0.75], "V2": [0.68, -0.68]}, "with_spin_orbit": {"sizes_of_spin_moments_μB": {"V": {"from": 0.0, "to": 0.72}}}, "without_it_on_the_same_k_points": {"sizes_of_spin_moments_μB": {"V": {"from": 0.0, "to": 0.74}}}, "list_of_orders": [{"order": "the ground state's order (spins opposed in all of the V2–V2 pairs at 2.31 Å)", "energy_meV_per_magnetic_atom": -7.1}, {"order": "weak moments (no moment on V)", "energy_meV_per_magnetic_atom": 0}]}, "structure": {"cell": {"a": 4.787, "b": 4.764, "c": 9.615}, "sites": [["V", "2m", 0, 0.2493, 0], ["V", "2n", 0, 0.2471, 0.5], ["V", "2s", 0.5, 0, 0.1203], ["V", "2s", 0.5, 0, 0.3673], ["V", "4x", 0.2551, 0.5, 0.2499], ["Pt", "1f", 0.5, 0.5, 0], ["Al", "1h", 0.5, 0.5, 0.5], ["Al", "2q", 0, 0, 0.2506]], "relaxed_in": "r²SCAN", "starting_structure": "a calculated one from the Alexandria database"}, "ground_state": {"method": "r²SCAN", "program": "dft", "energy_above_hull_meV_per_atom": 65}, "notes_on_the_results": {"notes": ["By their coarse meshes of k-points, the list's energies can be several meV off.", "Spins are opposed in all of the V2–V2 pairs at 2.35 Å and in all of the V1–V1 pairs at 2.38 Å. The spins form alternating (011) layers, 2.1 Å apart.", "This is the lowest state found from 15 collinear starts. The list's distances and energies, per magnetic atom, are from rougher runs with fewer k-points, on the structure relaxed from parallel spins. With the two compared states relaxed and with the full k-points, this state lies 9.5 meV per magnetic atom below the state without moments. The atoms that count as magnetic here are 1/3 of the V."]}}